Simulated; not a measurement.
{"reaction": "[Cu(NH₂OH)₂]⁺ + NH₂OH ⇌ [Cu(NH₂OH)₃]⁺", "what": "Binding of NH₂OH, to give Cu(I) with 3 × hydroxylamine, at a net charge of +1", "ligand": {"name": "hydroxylamine", "as_a_neutral_molecule": "NH₂OH", "SMILES_without_its_movable_protons,_and_with_its_donors_numbered": "[NH2:1][O-:2]"}, "about": "An equilibrium in water at 25 °C and infinite dilution, of the sort that decides what wet etches, cleans and polishes dissolve and keep in solution. A complex here has one central atom, and is given in its lowest form found, with whatever number of bound waters that has. Ions and ligands are crossed to fill series, so many of these species would really precipitate, polymerise or react further, or form too slowly to be seen, and none of that is considered.", "series": ["Binding of NH₂OH, to give M(I) with 3 × hydroxylamine, at a net charge of +1", "Binding of L, with a charge of 0, to give Cu(I) with 3 × L, at a net charge of +1", "Binding of NH₂OH, to give Cu(I) with n × hydroxylamine, at a net charge of +1"], "method": {"solvent": "There are two models of the water, both inside a continuum. The fuller one gives each solute 12 explicit outer waters, beyond any that are bound to its centre. The other has no outer waters. The continuum has no hydrogen bonds, and hydrates small or highly charged ions too weakly, so without outer waters a reaction that neutralises charge is often too favourable by many powers of ten.", "structures": "The learned potential OrbMol-v2, with a cheap continuum and corrections from DFT, searched the number of bound waters, the donors, the protons' places, the shape and the conformation. The lowest forms were then relaxed in B3LYP-D4 by PySCF, in C-PCM water with SMD's radii, with def2-SVP on H to F, def2-TZVP on heavier atoms (less the main groups' f functions), and diffuse functions on N, chalcogens and halogens. They were ranked by their free energy in ωB97M-V, the main method, less 8 kJ/mol for each bound water, which is our estimate of its gain from outer waters. The lowest was given outer waters, as were any close second and any likely form with one or two more bound waters, which may last only among outer ones. The lowest of those was then taken, by that method and the potential's vibrations, or by DFT's own where those were in doubt. It's used in every method. The model with no outer waters uses the form from which that cluster was begun, which needn't be its own lowest. Except under its clusters, a species is described below as it is with no outer waters.", "outer_waters": "The learned potential searched about 250 arrangements of the outer waters on that form, and B3LYP-D4 relaxed the whole of the likeliest cluster in which the solute keeps its protons and ligands. Its vibrations are from one-sided differences of DFT's forces, less the potential's estimate of their anharmonic error. A solute X has the chemical potential of X(H₂O)₁₂, less that of (H₂O)₁₂ at a twelfth of the liquid's concentration. One minimum so stands for the liquid's many arrangements. Bound waters may come off as it relaxes, which leaves more than 12 outer ones, and those further ones are subtracted at water's own chemical potential. The solute's conformation isn't searched again among the waters, so it may keep an inner hydrogen bond that they would really open. A free ligand, or an ion with only water's ligands, usually has the mean of two or three independent searches. Any CCSD(T) value with outer waters is ωB97M-V's, plus what CCSD(T) changes in the reaction without them, in which each proton is for this counted as H₃O⁺ less H₂O. There is none if a species has another form among the waters.", "free_energies": "All methods share the terms for nuclear motion: a rigid rotor with B3LYP-D4's unscaled harmonic vibrations, from differences of its forces, with Grimme's free-rotor entropy for modes under about 100 cm⁻¹. Small imaginary wavenumbers, which waters' nearly free turns often give, count as real. The terms include the spin's multiplicity and the symmetry number, which for a complex and its clusters is that of its donors on the nearest ideal polyhedron, halved if it's chiral and its ligand isn't. A linear complex has the whole molecule's, if that is larger. Other forms, conformers and orbital degeneracy aren't counted. Solutes are at 1 mol/L, and water is the pure liquid.", "energies": "Final energies are single points by PySCF, in the def2-TZVPD basis with density fitting, in SMD's continuum of water at 25 °C, with SMD18's radii for Br and I and at least 2 Å for each metal. Elements past Kr have def2's scalar-relativistic core potentials, and there is no other relativity, no spin–orbit coupling and no counterpoise correction. The second continuum is C-PCM, with 1.2 times the van der Waals radii (1.32 Å for H, and at least 2.4 Å for metals) and no surface tensions. The values in a vacuum are on the same structures. There most ions with two or more negative charges don't bind their last electrons, which only the basis holds in. CCSD(T) is a composite estimate of its basis limit in a vacuum, with ωB97M-V's solvation energy added: Hartree–Fock in quadruple zeta, MP2's correlation extrapolated from triple and quadruple zeta (both by PySCF), and Psi4's DLPNO-CCSD(T) less its local MP2 in triple zeta, with its normal cut-offs, but for a tight one on pairs and looser ones on triples. The bases are jun-cc-pV(n+d)Z for H, B to F and Al to Cl, cc-pwCVnZ for the d block, and aug-cc-pwCVnZ less its highest diffuse shell for the heavier p block, with core potentials from Cu on. The d block's outer cores and the heavier p block's d shells are correlated, and other cores are frozen. On 14 small reactions of ours, the local approximation was 0.014 eV (0.6% of their mean size) from canonical CCSD(T) on average, and at most 0.04 eV (3%), and bound every complex a little too weakly.", "water": "With outer waters, a water molecule's chemical potential is the step from (H₂O)₁₂ to (H₂O)₁₃, by the means of about 16 searches of each. Without them, it's that of one molecule in the continuum, at 55.34 mol/L.", "properties": "Charges, spins and Wiberg's bond orders are of ωB97M-V's orbitals in SMD, in intrinsic atomic orbitals that are built on the free atoms' Hartree–Fock orbitals. The frontier levels are that calculation's too, where the lowest empty one is often a diffuse state, and the dipole is about the centre of mass.", "tests": "Of 464 species that were searched again with twice the starts, 13 came out over 14 kJ/mol lower with outer waters, which is 2.5 powers of ten in a constant, and 13 as much higher. The largest fall was 25 kJ/mol. Of 925 searches of outer waters on ions that had several, 1 ended over 25 kJ/mol above their middle one, or the lower of two. Such a stray is left out, but wouldn't be noticed in a complex with a ligand, which nearly always has only one. In 189 reactions with no outer waters, ωB97M-V/def2-QZVPPD was 2.9 kJ/mol from the main method on average (4.2% of their free energies' mean size). In 189 reactions with no outer waters, ωB97M-V by Psi4 was 0.9 kJ/mol from the main method on average (1.3% of their free energies' mean size).", "runs": "The runs below include those on rival forms, whose warnings needn't apply to the forms that are used."}, "results": [{"model": "with 12 outer waters", "equation": "[Cu(NH₂OH)₂]⁺ + NH₂OH ⇌ [Cu(NH₂OH)₃]⁺", "known_error": "Against 553 binding constants that were measured, or follow from measured constants, ωB97M-V's values with 12 outer waters were 2.5 powers of ten off on average (50% of their mean size), with a mean error of +1.8. The other methods' average misses were: PBE0-D3(BJ) 3.3, r²SCAN-D4 2.9, CCSD(T) 2.5 (on 131). Between like-charged cases that differ only in the ion or the ligand, the 2741 changes were off by 67% of their measured mean size, and 92% of the 1754 of a power of ten or more had the right sign. Within one oxidation state, the 2708 changes were off by 67% of their measured mean size, and 92% of the 1736 of a power of ten or more had the right sign. The check of ωB97M-V, whose marks were 2 powers of ten, 50% and 85%, was missed. For the 270 with a ligand that we class, like this one, as binding by one donor, the mean error was +0.3, with a standard deviation of 1.9. For the 8 with this case's charges, the mean error was +0.3, with a standard deviation of 1.5. For the 5 with this ion, the mean error was −1.1, with a standard deviation of 1.3. Too few have this ligand to give an error for those.", "scatter": "Independent searches of one solute's outer waters scatter by about 6 kJ/mol, which here is a standard deviation of about 1.5 in the value.", "log₁₀ K of binding": {"ωB97M-V": 0.6, "PBE0-D3(BJ)": 0.0, "r²SCAN-D4": 0.3}, "agreement": "The 3 methods agree in sign, and span 0.6. They share the structures and the model of the water, whose errors aren't in that spread."}, {"model": "with no outer waters", "equation": "[Cu(NH₂OH)₂(H₂O)]⁺ + NH₂OH ⇌ [Cu(NH₂OH)₃]⁺ + H₂O", "known_error": "Against 553 binding constants that were measured, or follow from measured constants, ωB97M-V's values with no outer waters were 9.3 powers of ten off on average (185% of their mean size), with a mean error of +9.3. The other methods' average misses were: PBE0-D3(BJ) 10.0, r²SCAN-D4 10.1, LC-ωPBE-D3(BJ) 10.4, CCSD(T) 9.1 (on 188). Between like-charged cases that differ only in the ion or the ligand, the 2741 changes were off by 121% of their measured mean size, and 93% of the 1754 of a power of ten or more had the right sign. Within one oxidation state, the 2708 changes were off by 120% of their measured mean size, and 93% of the 1736 of a power of ten or more had the right sign. The check of ωB97M-V, whose marks were 2 powers of ten, 50% and 85%, was missed. For the 270 with a ligand that we class, like this one, as binding by one donor, the mean error was +6.9, with a standard deviation of 5.1. For the 8 with this case's charges, the mean error was +3.2, with a standard deviation of 1.3. For the 5 with this ion, the mean error was +1.9, with a standard deviation of 2.8. Too few have this ligand to give an error for those.", "log₁₀ K of binding": {"ωB97M-V": 0.7, "PBE0-D3(BJ)": 0.8, "r²SCAN-D4": 1.1, "LC-ωPBE-D3(BJ)": 1.5, "CCSD(T)": -0.1}, "agreement": "The 5 methods differ in sign, and span 1.6. They share the structures and the model of the water, whose errors aren't in that spread.", "in_another_continuum": {"ωB97M-V in C-PCM": 0.2}}], "free_energy's_parts_kJ_per_mol": {"ωB97M-V energy in a vacuum": -16.6, "ωB97M-V SMD solvation": -9.8, "B3LYP-D4 nuclear motion, with spin and symmetry": 22.5, "total with no outer waters": -3.9, "ωB97M-V change to the model with outer waters": 0.6, "total with 12 outer waters": -3.3}, "species": [{"species": "[Cu(NH₂OH)₂(H₂O)]⁺", "spin": "singlet", "coordination_number": 3, "shape": "T-shaped", "opposite_each_other": ["amine N of NH₂OH and amine N of NH₂OH"], "bonds_to_the_centre": [{"donor": "amine N of NH₂OH", "B3LYP-D4_lengths_Å": [1.948, 1.956], "ωB97M-V_bond_orders": [0.26, 0.26]}, {"donor": "H₂O", "B3LYP-D4_lengths_Å": [2.464], "ωB97M-V_bond_orders": [0.04]}], "ωB97M-V_charges_e": {"Cu": 0.7, "NH₂OH, on average": 0.1, "H₂O": 0.09}, "the_ligands'_movable_protons_are_on": {"O on N": 2}, "most_positive_proton": {"on": "O", "ωB97M-V_charge_e": 0.43, "B3LYP-D4_bond_length_Å": 0.971}, "ωB97M-V_levels_eV": {"highest filled": -9.139, "lowest empty": 0.684}, "ωB97M-V_dipole_D": 2.84, "ωB97M-V_SMD_solvation_energy_kJ_per_mol": -281.5, "CCSD_T1_diagnostic": 0.016, "B3LYP-D4_zero_point_energy_kJ_per_mol": 287.6, "symmetry_number": 2, "searched": {"relaxations by the learned potential": 660, "constitutions ranked by DFT": 60, "forms that DFT began to relax": 9}, "other_forms": [{"form": "[Cu(NH₂OH)₂(H₂O)₂]⁺", "spin": "singlet", "shape": "seesaw", "donors": {"amine N of NH₂OH": 2, "H₂O": 2}, "the_ligands'_movable_protons_are_on": {"O on N": 2}, "free_energy_above_it_with_no_outer_waters_kJ_per_mol": {"ωB97M-V": 16.8, "PBE0-D3(BJ)": 21.1, "r²SCAN-D4": 14.8, "LC-ωPBE-D3(BJ)": 21.6}}, {"form": "[Cu(NH₂OH)₂]⁺", "spin": "singlet", "shape": "linear", "donors": {"amine N of NH₂OH": 2}, "the_ligands'_movable_protons_are_on": {"O on N": 2}, "free_energy_above_it_with_no_outer_waters_kJ_per_mol": {"ωB97M-V": 4.0, "PBE0-D3(BJ)": 4.7, "r²SCAN-D4": 9.7, "LC-ωPBE-D3(BJ)": 2.4}}], "its_clusters_with_outer_waters": [{"its_form_in_this_cluster": {"form": "[Cu(NH₂OH)₂]⁺", "spin": "singlet", "shape": "linear", "donors": {"amine N of NH₂OH": 2}, "the_ligands'_movable_protons_are_on": {"O on N": 2}}, "hydrogen_bonds_given_to_the_outer_waters": 3, "hydrogen_bonds_taken_from_them": 3, "ωB97M-V_charge_on_them_e": 0.14, "B3LYP-D4_bonds_to_the_centre_Å": {"amine N of NH₂OH": [1.934, 1.941]}, "ωB97M-V_chemical_potential_less_that_with_no_outer_waters_kJ_per_mol": -0.3}]}, {"species": "NH₂OH", "spin": "singlet", "the_ligands'_movable_protons_are_on": {"O on N": 1}, "most_positive_proton": {"on": "O", "ωB97M-V_charge_e": 0.421, "B3LYP-D4_bond_length_Å": 0.969}, "ωB97M-V_most_negative_donor's_charge_e": -0.55, "ωB97M-V_levels_eV": {"highest filled": -10.035, "lowest empty": 1.509}, "ωB97M-V_dipole_D": 0.78, "ωB97M-V_SMD_solvation_energy_kJ_per_mol": -21.9, "CCSD_T1_diagnostic": 0.0104, "B3LYP-D4_zero_point_energy_kJ_per_mol": 104.1, "symmetry_number": 1, "searched": {"relaxations by the learned potential": 132, "constitutions ranked by DFT": 2, "forms that DFT began to relax": 3}, "its_clusters_with_outer_waters": [{"hydrogen_bonds_given_to_the_outer_waters": 2, "hydrogen_bonds_taken_from_them": 2, "ωB97M-V_charge_on_them_e": -0.06, "ωB97M-V_chemical_potential_less_that_with_no_outer_waters_kJ_per_mol": 6.5}, {"hydrogen_bonds_given_to_the_outer_waters": 2, "hydrogen_bonds_taken_from_them": 2, "ωB97M-V_charge_on_them_e": -0.05, "ωB97M-V_chemical_potential_less_that_with_no_outer_waters_kJ_per_mol": 9.8}, {"hydrogen_bonds_given_to_the_outer_waters": 1, "hydrogen_bonds_taken_from_them": 2, "ωB97M-V_charge_on_them_e": -0.06, "ωB97M-V_chemical_potential_less_that_with_no_outer_waters_kJ_per_mol": 15.2}]}, {"species": "[Cu(NH₂OH)₃]⁺", "spin": "singlet", "coordination_number": 3, "shape": "trigonal planar", "bonds_to_the_centre": [{"donor": "amine N of NH₂OH", "B3LYP-D4_lengths_Å": [2.0, 2.047, 2.075], "ωB97M-V_bond_orders": [0.21, 0.18, 0.15]}], "ωB97M-V_charges_e": {"Cu": 0.74, "NH₂OH, on average": 0.09}, "the_ligands'_movable_protons_are_on": {"O on N": 3}, "most_positive_proton": {"on": "O", "ωB97M-V_charge_e": 0.424, "B3LYP-D4_bond_length_Å": 0.975}, "ωB97M-V_levels_eV": {"highest filled": -8.826, "lowest empty": 0.749}, "ωB97M-V_dipole_D": 3.23, "ωB97M-V_SMD_solvation_energy_kJ_per_mol": -282.3, "CCSD_T1_diagnostic": 0.0151, "B3LYP-D4_zero_point_energy_kJ_per_mol": 335.9, "symmetry_number": 6, "searched": {"relaxations by the learned potential": 264, "constitutions ranked by DFT": 18, "forms that DFT began to relax": 9}, "other_forms": [{"form": "[Cu(NH₂OH)₃]⁺", "spin": "singlet", "shape": "T-shaped", "donors": {"amine N of NH₂OH": 2, "O on N of NH₂OH": 1}, "the_ligands'_movable_protons_are_on": {"O on N": 2, "amine N": 1}, "free_energy_above_it_with_no_outer_waters_kJ_per_mol": {"ωB97M-V": 7.8, "PBE0-D3(BJ)": 0.2, "r²SCAN-D4": -0.9, "LC-ωPBE-D3(BJ)": 7.0}}], "B3LYP-D4_harmonic_wavenumbers_cm⁻¹": "23 36 53 64 107 137 146 203 221 247 303 327 375 411 479 521 547 568 951 964 968 1193 1205 1207 1319 1321 1329 1383 1401 1496 1600 1604 1608 3436 3448 3449 3507 3510 3513 3514 3707 3768", "B3LYP-D4_atoms_Å": "Cu 0.000 0.000 0.000; N 1.762 0.424 -1.010; O 1.543 0.349 -2.418; H 2.158 1.349 -0.813; H 2.483 -0.267 -0.769; N -1.214 -0.976 -1.328; O -0.702 -1.250 -2.636; H -1.481 -1.890 -0.948; H -2.095 -0.469 -1.471; N -0.325 0.471 1.917; O 0.715 1.119 2.662; H -0.562 -0.367 2.459; H -1.137 1.093 1.997; H 2.408 0.355 -2.868; H 0.139 -0.744 -2.688; H 1.462 1.196 2.047", "forms_compared_with_outer_waters": {"about": "Each is from its own search, and as DFT left it. Their free energies are by ωB97M-V and the learned potential's vibrations, and are unsure by about 10 kJ/mol. ", "forms": [{"form": "[Cu(NH₂OH)₃]⁺", "spin": "singlet", "shape": "trigonal planar", "donors": {"amine N of NH₂OH": 3}, "the_ligands'_movable_protons_are_on": {"O on N": 3}, "free_energy_kJ_per_mol": 0}, {"form": "[Cu(NH₂OH)₃]⁺", "spin": "singlet", "shape": "T-shaped", "donors": {"amine N of NH₂OH": 3}, "the_ligands'_movable_protons_are_on": {"O on N": 3}, "free_energy_kJ_per_mol": 5}]}, "its_clusters_with_outer_waters": [{"hydrogen_bonds_given_to_the_outer_waters": 4, "hydrogen_bonds_taken_from_them": 3, "ωB97M-V_charge_on_them_e": 0.11, "B3LYP-D4_bonds_to_the_centre_Å": {"amine N of NH₂OH": [1.993, 2.019, 2.089]}, "ωB97M-V_chemical_potential_less_that_with_no_outer_waters_kJ_per_mol": 1.8}], "the_first_cluster's_B3LYP-D4_atoms_Å": "Cu 0.000 0.000 0.000; N 1.501 -0.049 -1.452; O 0.943 -0.057 -2.766; H 2.083 0.790 -1.379; H 2.137 -0.851 -1.387; N -1.671 -0.682 -0.905; O -1.566 -1.086 -2.279; H -2.081 -1.491 -0.429; H -2.380 0.070 -0.873; N 0.439 0.962 1.689; O 1.562 1.855 1.622; H 0.563 0.394 2.534; H -0.360 1.584 1.874; H 1.701 0.153 -3.395; H -0.687 -0.762 -2.582; H 2.310 1.337 1.213; O -1.963 2.769 1.274; H -2.447 3.459 1.751; H -2.618 2.367 0.651; O -3.525 1.674 -0.655; H -3.302 2.089 -1.524; H -4.330 1.142 -0.838; O 3.059 0.807 -4.028; H 3.444 0.400 -4.842; H 2.761 1.720 -4.269; O -2.876 2.588 -3.173; H -1.891 2.573 -3.107; H -3.124 1.714 -3.544; O -3.677 -0.062 -3.714; H -2.902 -0.494 -3.281; H -3.799 -0.520 -4.559; O 4.689 1.189 -1.815; H 4.145 1.011 -2.620; H 5.551 0.787 -1.997; O 2.028 3.317 -4.341; H 1.203 3.137 -3.823; H 1.723 3.572 -5.225; O -0.133 2.560 -2.817; H 0.122 1.613 -2.808; H 0.010 2.877 -1.887; O 0.209 3.526 -0.289; H 0.884 3.058 0.243; H -0.621 3.360 0.218; O 3.738 0.585 0.686; H 3.707 -0.381 0.758; H 4.077 0.768 -0.226; O -5.576 0.085 -1.699; H -4.980 -0.069 -2.470; H -5.704 -0.789 -1.300; O 4.149 -0.343 -6.278; H 5.043 -0.688 -6.121; H 3.644 -1.110 -6.591"}], "run_times": ["a search by a learned potential (OrbMol-v2, with a cheap continuum), with single points by B3LYP-D4 in C-PCM water in PySCF (17 atoms): 128 s on 16 vCPUs (AMD EPYC).", "relaxation of the likeliest forms by B3LYP-D4 in C-PCM water, in PySCF, 2 runs (17 to 19 atoms): 539 to 688 s each on 8 vCPUs (AMD EPYC, Intel Xeon).", "a search by a learned potential (OrbMol-v2, with a cheap continuum), with single points and forces by B3LYP-D4 in C-PCM water in PySCF, 3 runs (17 to 22 atoms): 149 to 444 s each on 16 vCPUs (AMD EPYC, Intel Xeon).", "a search by a learned potential (OrbMol-v2, with a cheap continuum), with single points by B3LYP-D4 in C-PCM water in PySCF, 2 runs (3 to 5 atoms): 18 to 40 s each on 8 vCPUs (AMD EPYC).", "relaxation of the likeliest forms by B3LYP-D4 in C-PCM water, in PySCF, 2 runs (3 to 5 atoms): 17 to 33 s each on 4 vCPUs (AMD EPYC).", "vibrations by B3LYP-D4 in C-PCM water, in PySCF, 4 runs (3 to 14 atoms): 5 to 341 s each on 4 vCPUs (AMD EPYC).", "def2-TZVPD single points in PySCF, in four functionals in SMD water, and in ωB97M-V also in C-PCM and a vacuum, 10 runs (3 to 17 atoms): 11 to 359 s each on 4 vCPUs (AMD EPYC, Intel Xeon).", "vibrations by B3LYP-D4 in C-PCM water, in PySCF, 3 runs (16 to 17 atoms): 166 to 183 s each on 16 vCPUs (AMD EPYC, Intel Xeon).", "a search of outer waters by a learned potential (OrbMol-v2, with a cheap continuum), 8 runs (41 to 55 atoms): 406 to 923 s each on 32 vCPUs (AMD EPYC, Intel Xeon).", "relaxation with outer waters by B3LYP-D4 in C-PCM water, in PySCF, 8 runs (41 to 55 atoms): 406 to 1,811 s each on 16 vCPUs (AMD EPYC).", "def2-TZVPD single points in PySCF, in three functionals in SMD water, 4 runs (50 to 55 atoms): 996 to 1,456 s each on 16 vCPUs (AMD EPYC).", "vibrations with outer waters by B3LYP-D4 in C-PCM water, in PySCF, 7 runs (41 to 52 atoms): 809 to 2,001 s each on 32 vCPUs (AMD EPYC, Intel Xeon).", "def2-TZVPD single points in PySCF, in three functionals in SMD water, 3 runs (41 atoms): 702 to 901 s each on 8 vCPUs (AMD EPYC, Intel Xeon).", "a search for forms with more bound waters by a learned potential (OrbMol-v2, with a cheap continuum), with single points by B3LYP-D4 in C-PCM water in PySCF (19 atoms): 63 s on 8 vCPUs (AMD EPYC)."]}